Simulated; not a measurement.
{"formula": "BaFeAsF", "space_group": "P4/nmm", "property": "magnetic ground state among collinear orders", "method": {"name": "r²SCAN", "program": "dft", "known_error": "On insulators without a U in our tests, it told rightly whether a magnet has a net moment or is an antiferromagnet in 124 of 135, missed measured ordered moments by 0.4 μB on average, and gave an order to 9 of 22 that really have none. Its competing phases and elements may have used any of our builds. Put on one zero, their energies agreed within 0.13 meV per atom in nine of ten, but about one magnetic run in fifty ended in another state."}, "notes": ["The moments are spins alone, and a site's is that within a sphere whose radius is about 0.4 of its atom's shortest bond.", "In square sheets of Fe in tetrahedra, r²SCAN gives moments that are too large, and often a gap. Real crystals with such sheets are mostly metals, with smaller moments or, as in FeSe and LiFeAs, no magnetic order."], "caution": "Some of these results are doubtful; see the notes after them.", "structure": {"origin_choice": 2, "cell": {"a": 4.173, "c": 9.531}, "sites": [["Ba", "2c", 0.25, 0.25, 0.3332], ["Fe", "2a", 0.75, 0.25, 0], ["As", "2c", 0.25, 0.25, 0.8599], ["F", "2b", 0.75, 0.25, 0.5]], "relaxed_in": "r²SCAN", "starting_structure": "a calculated one from the Open Quantum Materials Database"}, "values": {"magnetic_order": "antiferromagnetic", "kind_of_order_is_decided_in_this_method": true, "net_moment_μB_per_formula_unit": 0.0, "site_moments_μB": {"Fe": [2.99, -2.99]}, "list_of_orders": [{"order": "the ground state's order (spins opposed in half of the Fe–Fe pairs at 2.91 Å, all at 4.12 Å and all at 9.85 Å)", "energy_meV_per_magnetic_atom": -305}, {"order": "spins opposed in half of the Fe–Fe pairs at 2.91 Å, all at 4.12 Å and half at 9.85 Å", "energy_meV_per_magnetic_atom": -305}, {"order": "spins opposed in half of the Fe–Fe pairs at 2.91 Å, all at 4.12 Å and none at 9.85 Å", "energy_meV_per_magnetic_atom": -305}, {"order": "spins opposed in half of the Fe–Fe pairs at 2.91 Å, half at 4.12 Å and all at 9.85 Å", "energy_meV_per_magnetic_atom": -166}, {"order": "spins opposed in all of the Fe–Fe pairs at 2.91 Å, none at 4.12 Å and all at 9.85 Å", "energy_meV_per_magnetic_atom": -69}, {"order": "parallel spins", "energy_meV_per_magnetic_atom": 0}]}, "ground_state": {"method": "r²SCAN", "program": "dft", "energy_above_hull_meV_per_atom": 0}, "notes_on_the_results": {"notes": ["By their coarse meshes of k-points, the list's energies can be several meV off.", "Spins are opposed in half of the Fe–Fe pairs at 2.95 Å and in all at 4.17 Å. The spins form alternating (111) layers, 2.8 Å apart.", "This is the lowest state found from 11 collinear starts. The list's distances and energies, per Fe, are from rougher runs with fewer k-points, on the structure relaxed from parallel spins. With the two compared states relaxed and with the full k-points, this state lies 351 meV per Fe below parallel spins. The list leaves out further states, from −165 up. In the list, the states at −166, −69 and 0 are metals.", "In its magnetic order, a distortion strains the crystal by up to 1.7%, which is averaged out in the structure that is given."]}}